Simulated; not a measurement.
{"guest": "Ga", "face": "TaSi₂(10-12)", "about": "Ga in place of Si, from the face inwards. That bears on whether it gathers at the face of a growing film of TaSi2, or is buried in it. The face was cut from the crystal with a = 4.80, c = 6.59 Å, with Si outermost.", "method": "Plane-wave PAW DFT in VASP 6.6.1, with its usual datasets at 450 eV. rev-vdW-DF2 made the structures, from the proposals of the learned potential PET-MAD. RPBE, BEEF-vdW and r²SCAN+rVV10 are single points on those, with all lengths scaled to each one's own lattice. The face is an ideal one, in a small cell with no other defect, and energies are electronic unless they say otherwise. The slab is Ta24Si52, 10.2 Å thick with its lowest 24 atoms held, in a cell of 1.02 nm² by 23.9 Å. Its k-mesh is 2×2 shifted for structures and 4×3 shifted for energies, which are extrapolated from a Gaussian smearing of 0.2 eV, and have a dipole correction. The slab's runs have no spin, and each state was tested for a magnet from one start in rev-vdW-DF2. As the clean slab relaxed, an atom moved by 0.37 Å from the ideal cut. Against rev-vdW-DF2's, lengths are +0.6% in RPBE, +0.0% in BEEF-vdW, -0.5% in r²SCAN+rVV10. The guest is counted from GaH3 less 3/2 H2, in the gas, and the atom that it replaces from solid Si, which needn't be in equilibrium with this compound.", "search": "One Si atom was replaced in each of 4 of its planes. At each site, PET-MAD relaxed 32 starts up to 1.5 Å off the site, and DFT the lowest one or two that stayed within 2.4 Å of it and left the other atoms on theirs. Any structure in which whole planes of the film had slid was set aside, even if lower, since these values are for the unfaulted film. The guest may be lower between the atoms, on top of the face, or where a neighbour has filled the site, none of which is sought here, and nor is any barrier.", "known_errors": ["Our check against measurements, mostly quoted ones, had only lone atoms in pure metals, with no halogen and only two on a lattice site. It added the interstitials' zero-point energies. For the deepest H's energy against the enthalpy of solution in the bulk, in 14 cases (H), rev-vdW-DF2 was off by a mean 0.11 eV (24% of their mean size), and by 21% in the changes between them, which met our mark. The first figure is 42% in RPBE, 52% in BEEF-vdW and 23% in r²SCAN+rVV10. For the face's state against the deepest, beside the enthalpy of segregation, in 15 cases (C, S, Si and H), rev-vdW-DF2 was off by a mean 0.29 eV (23% of their mean size), and by 56% in the changes between them, which missed our mark. The first figure is 25% in RPBE, 25% in BEEF-vdW and 30% in r²SCAN+rVV10. Those on a lattice site were off by 0.70 eV (50%) and 0.75 eV (79%), against measurements that we had marked beforehand as weak.", "In random samples, the differences between a case's states and tops moved by a mean 0.01 eV (1% of their mean size) and at most 0.10 eV, in 174 cases, with two more k-points each way in rev-vdW-DF2. Lone atoms' formation energies then moved by a mean 0.01 eV (1% of their mean size) and at most 0.14 eV, in 171 cases. The Bader charges' grid wasn't tested.", "Our DFT code, a second code with its own datasets, differed on the energies between states and tops by a mean 0.02 eV (1% of their mean size) and at most 0.14 eV, in 122 cases, and in r²SCAN+rVV10 by a mean 0.02 eV (1% of their mean size) and at most 0.15 eV, in 122 cases. It didn't repeat the formation energies.", "On lattice sites, a larger slab moved those differences in rev-vdW-DF2 by a mean 0.11 eV (13% of their mean size) and at most 0.53 eV, in 18 cases, and the formation energies by a mean 0.09 eV (5% of their mean size) and at most 0.59 eV, in 20 cases.", "Between the atoms, a larger slab moved those differences in rev-vdW-DF2 by a mean 0.08 eV (4% of their mean size) and at most 0.37 eV, in 9 cases, and the formation energies by a mean 0.05 eV (4% of their mean size) and at most 0.20 eV, in 9 cases.", "With three times the starts, on the same potential, 1 of 119 states and 1 of 15 tops were new or over 0.05 eV lower."], "sites": [{"site_under_the_outermost_atoms_Å": 0.0, "the_guest_lies": "in the site", "formation_energy_eV": {"rev-vdW-DF2": -1.21, "RPBE": -0.87, "BEEF-vdW": -1.09, "r²SCAN+rVV10": -1.18, "range": "0.34 eV, 31% of their mean size", "signs": "agree"}, "energy_over_that_at_4.2_Å_eV": {"rev-vdW-DF2": -0.23, "RPBE": -0.28, "BEEF-vdW": -0.34, "r²SCAN+rVV10": -0.11, "range": "0.23 eV, 96% of their mean size", "signs": "agree"}, "in_rev-vdW-DF2": {"move_off_the_site_Å": 0.19, "height_over_the_clean_face's_outermost_atoms_Å": 0.19, "nearest_neighbours_Å": {"Si": [2.6, 2.63], "Ta": [2.75, 2.78, 2.82]}, "bader_charge_e": -0.16, "largest_move_of_a_film_atom_Å": 0.05, "it_and_its_neighbours_Å": "Ga 0.00 0.00 0.19; Si -1.16 -1.02 -1.91; Si 0.03 2.11 -1.38; Ta -2.39 0.96 -0.79; Ta 1.26 -2.04 -1.22; Ta 2.47 0.95 -0.79"}}, {"site_under_the_outermost_atoms_Å": 0.4, "the_guest_lies": "in the site", "formation_energy_eV": {"rev-vdW-DF2": -1.4, "RPBE": -1.07, "BEEF-vdW": -1.3, "r²SCAN+rVV10": -1.39, "range": "0.33 eV, 26% of their mean size", "signs": "agree"}, "energy_over_that_at_4.2_Å_eV": {"rev-vdW-DF2": -0.43, "RPBE": -0.48, "BEEF-vdW": -0.55, "r²SCAN+rVV10": -0.32, "range": "0.23 eV, 52% of their mean size", "signs": "agree"}, "in_rev-vdW-DF2": {"move_off_the_site_Å": 0.2, "height_over_the_clean_face's_outermost_atoms_Å": -0.18, "nearest_neighbours_Å": {"Si": [2.61, 2.65, 3.18], "Ta": [2.8, 2.83, 2.85]}, "bader_charge_e": -0.11, "largest_move_of_a_film_atom_Å": 0.06, "it_and_its_neighbours_Å": "Ga 0.00 0.00 -0.18; Si 1.13 -0.99 -2.31; Si -0.02 1.97 -1.95; Ta 2.40 0.99 -1.23; Ta -1.29 -2.09 -1.60; Ta -2.46 0.99 -1.23; Si 1.14 2.96 0.00"}}, {"site_under_the_outermost_atoms_Å": 1.9, "the_guest_lies": "in the site", "formation_energy_eV": {"rev-vdW-DF2": -0.75, "RPBE": -0.35, "BEEF-vdW": -0.52, "r²SCAN+rVV10": -0.82, "range": "0.47 eV, 77% of their mean size", "signs": "agree"}, "energy_over_that_at_4.2_Å_eV": {"rev-vdW-DF2": 0.22, "RPBE": 0.24, "BEEF-vdW": 0.23, "r²SCAN+rVV10": 0.25, "range": "0.03 eV, 13% of their mean size", "signs": "agree"}, "in_rev-vdW-DF2": {"move_off_the_site_Å": 0.05, "height_over_the_clean_face's_outermost_atoms_Å": -1.94, "nearest_neighbours_Å": {"Si": [2.54, 2.58, 2.61, 2.82, 2.84], "Ta": [2.61, 2.69, 2.74, 2.74, 2.9]}, "bader_charge_e": -0.22, "largest_move_of_a_film_atom_Å": 0.07, "it_and_its_neighbours_Å": "Ga 0.00 0.00 -1.94; Si 1.19 1.07 0.04; Si -1.14 -1.88 -3.28; Si 0.09 -2.08 -0.36; Ta -1.21 1.97 -0.73; Ta 1.23 -0.80 -4.19; Ta -2.43 -1.02 -1.20; Ta 2.43 -1.01 -1.19; Si 2.37 1.18 -2.91; Si -2.40 1.20 -2.89; Ta 0.01 2.27 -3.74"}}, {"site_under_the_outermost_atoms_Å": 4.2, "the_guest_lies": "in the site", "formation_energy_eV": {"rev-vdW-DF2": -0.98, "RPBE": -0.59, "BEEF-vdW": -0.75, "r²SCAN+rVV10": -1.07, "range": "0.48 eV, 57% of their mean size", "signs": "agree"}, "in_rev-vdW-DF2": {"move_off_the_site_Å": 0.05, "height_over_the_clean_face's_outermost_atoms_Å": -4.12, "nearest_neighbours_Å": {"Si": [2.57, 2.6, 2.69, 2.77, 2.8], "Ta": [2.64, 2.68, 2.78, 2.8, 2.85]}, "bader_charge_e": -0.17, "largest_move_of_a_film_atom_Å": 0.09, "it_and_its_neighbours_Å": "Ga 0.00 0.00 -4.12; Si 0.06 2.43 -3.27; Si 1.19 -1.87 -5.49; Ta -0.04 0.26 -1.49; Ta -1.23 -0.86 -6.34; Si 2.32 1.04 -4.98; Si -0.08 -2.19 -2.42; Ta 2.40 -1.12 -3.29; Si -2.46 1.03 -4.99; Ta -0.01 2.17 -5.89; Ta -2.47 -1.12 -3.27"}}], "run_times": ["rev-vdW-DF2 single points on a crystal at several volumes in VASP, 2 runs (2 to 9 atoms): 395 to 716 s each on 16 vCPUs (AMD EPYC).", "RPBE single points on a crystal at several volumes in VASP, 2 runs (2 to 9 atoms): 23 to 119 s each on 16 vCPUs (AMD EPYC).", "BEEF-vdW single points on a crystal at several volumes in VASP, 2 runs (2 to 9 atoms): 395 to 758 s each on 16 vCPUs (AMD EPYC).", "r²SCAN+rVV10 single points on a crystal at several volumes in VASP, 2 runs (2 to 9 atoms): 367 to 454 s each on 16 vCPUs (AMD EPYC).", "a search with the learned potential PET-MAD, 5 runs (76 atoms): 63 to 74 s each on 16 vCPUs (AMD EPYC).", "rev-vdW-DF2 relaxation of a slab in VASP, with the learned potential PET-MAD choosing the steps, 6 runs (76 atoms): 519 to 851 s each on 16 vCPUs (AMD EPYC, Intel Xeon).", "rev-vdW-DF2 single point on a slab in VASP, with Bader's charges by critic2, 5 runs (76 atoms): 454 to 911 s each on 16 vCPUs (AMD EPYC, Intel Xeon).", "RPBE, BEEF-vdW and r²SCAN+rVV10 single points on a slab in VASP, 5 runs (76 atoms): 2,832 to 3,775 s each on 16 vCPUs (AMD EPYC).", "rev-vdW-DF2 test for spin in VASP, 5 runs (76 atoms): 693 to 1,026 s each on 16 vCPUs (AMD EPYC, Intel Xeon).", "rev-vdW-DF2 relaxation of a molecule, and its single points in four functionals, in VASP, 2 runs (2 to 4 atoms): 132 to 321 s each on 16 vCPUs (AMD EPYC)."]}